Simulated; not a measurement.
{"capacitor": "A film of polar (Pca2₁) Hf₀.₅Zr₀.₅O₂ (001), 8 cation planes thick, at the polar bulk's lattice, between W(110) electrodes, with Nb in place of the metal of the electrode's first plane at the top face", "model": "It's a periodic stack at 0 K, which starts as one domain with abrupt, coherent interfaces, though the search may move their outermost anions. One slab of the electrode joins the film's top to the next image's bottom, which shorts the capacitor. The cell's area is 79.2 Å², each plane has 6 of the film's cations, and the electrodes are strained onto it. The alloy is one ordered arrangement, with the same composition in every layer, so its gap can differ from a random alloy's. Unless a change is named, the film starts stoichiometric, with each face ending in half of a plane of O, one for each outermost cation. Polarisation is counted from the cubic fluorite's, with every O kept between its two planes of cations.", "method": "Plane-wave PAW DFT in VASP 6.6.1 at 520 eV, with 2 irreducible k-points, Gaussian smearing of 0.15 eV and no spin. For each face the learned potential PET-MAD proposed structures, from a basin-hopping search of the registry and the outermost atoms' places, at one orientation of the electrode. Where it found several low ones, they were ranked by three DFT steps each, in a film of 6 cation planes whose middle was held as in the bulk. The whole stack's atoms and its third cell vector were then relaxed in r²SCAN+rVV10, with PET-MAD proposing the steps. Every other method is a single point on that structure. A barrier is the distance from the Fermi level to the film's band edge, extrapolated to its outermost cations along the straight line of the electrostatic potential at its middle's atoms, whose slope is the field. In a polar (001) fluorite that line is fitted with a tail from each face, which falls to 31% a plane, so its field is the one that the middle would have without the faces' distortions. r²SCAN+rVV10's edges are those of a crystal that repeats the film's middle, on a Γ-centred mesh and without spin–orbit coupling. Each other method's edges are those, moved by its difference from r²SCAN+rVV10 in the bulk. r²SCAN+rVV10, PBEsol, LDA and RPBE, whose gaps are too small, are each self-consistent in the whole stack, as is TASK, whose gap is wider. The values with HSE06's edges keep r²SCAN+rVV10's potential and Fermi level in the stack. The polarisation is the Berry phase of the crystal that repeats the middle, and the displacement field adds the electrons' response to the film's field, by PBEsol's optical permittivity. A layer's offset is null where it lacks a fifth or more of the bulk's anions. A contact is a pair within 1.2 times the sum of its covalent radii, and isn't a bond where anions lie between two metals.", "known_errors": "These ideal interfaces miss our marks against measured ones, which are rough, oxidised and full of defects. Our 52 barriers with HSE06's edges are a mean of 0.6 eV (28%) off, counting three that we couldn't calculate as wholly wrong, and their changes between electrodes 0.47 eV (94%), with 71% of signs right. In GaN the Fermi level always came out too near the valence band, by up to 1.2 eV. In our own tests, HSE06 in the whole stack differed from its edges alone by a mean of 0.15 eV, and by up to 0.7 (25%). An electrode twice as thick moved two stacks' barriers by up to 0.07 eV (3%), and Quantum ESPRESSO matched VASP's PBEsol barriers to a mean of 0.01 eV (under 1%). The barriers' changes on switching also miss our mark. Eight are a mean of 0.7 eV (130%) from measured ones, which is worse than guessing no change. SrRuO₃'s screening length on BaTiO₃ is 2.1 and 3.4 times two measured ones. An electrode twice as thick moved two stacks' changes by 0.05 eV (14 and 10%). The four built-in voltages that we checked against measurements were a mean of 1.3 V (about 190%) off, and two had the wrong sign. These energies have no measured values to be checked against. Faces of nearly the same energy can have very different barriers, and the search can miss a lower one. Between HfO₂, Hf₀.₅Zr₀.₅O₂ and ZrO₂ on one electrode, beyond the usual shift between those films, 30% of the barriers differed by over 0.25 eV (14% of their mean), and the worst by 2.5 eV, which can reverse the change on switching. So such a difference may come from the face that was found, and not from the film or electrode.", "numerical_checks": {"polarised_upwards": "The relaxation took 6 DFT points, and left a largest force of 0.029 eV/Å. With the faces' tails fitted, r²SCAN+rVV10's voltage across the film, as the top's barrier less the bottom's, is -0.26 V, where a plain line gives -0.41. A single point with spin ended with no moment over 0.05 µB. A finer k-mesh moves PBEsol's barriers by up to 0.022 eV (0.5% of its gap), and the voltage across the film from -0.200 to -0.221 V (by 11%).", "polarised_downwards": "The relaxation took 7 DFT points, and left a largest force of 0.025 eV/Å. With the faces' tails fitted, r²SCAN+rVV10's voltage across the film, as the top's barrier less the bottom's, is -0.86 V, where a plain line gives -0.66. A single point with spin ended with no moment over 0.05 µB. A finer k-mesh moves PBEsol's barriers by up to 0.010 eV (0.3% of its gap), and the voltage across the film from -0.802 to -0.812 V (by 1%)."}, "the_film's_bulk": {"lattice": "stress-free", "atoms_in_its_cell": 12, "that_cell's_r²SCAN+rVV10_edges_A": [5.245, 5.035, 5.057], "angles_deg": [90.0, 90.0, 90.0], "gaps_eV": {"r²SCAN+rVV10": 4.59, "PBEsol": 4.03, "LDA": 3.97, "RPBE": 4.14, "TASK": 5.33, "HSE06": 5.75}, "the_polar_phase's_r²SCAN+rVV10_polarisation_across_the_film_uC_per_cm2": 54.7, "its_PBEsol_optical_permittivity": 5.22}, "the_electrodes": {"crystal": "bcc W", "face": "W(110)", "r²SCAN+rVV10_bulk_a_b_c_A": [3.153, 3.153, 3.153], "principal_strains_to_fit_the_film_percent": [2.1, 0.3], "atomic_planes": 5, "atoms_in_its_first_plane": {"W": 11}}, "on_switching": {"about": "Each polarity has its own lowest interfaces, so these include any change in their bonding or registry, which a real electrode may not follow. The effective screening length is ε₀ times the barrier's change over the displacement field's, and is negative where that bonding outweighs the imperfect screening.", "the_bottom_electrode": {"electron_barrier_with_the_polarisation_pointing_away_less_towards_it_eV": {"r²SCAN+rVV10": -0.57, "PBEsol": -0.54, "LDA": -0.52, "RPBE": -0.54, "TASK": -0.63, "the_methods_agree_in_sign": "yes", "PBEsol_on_a_finer_k-mesh": -0.53}, "r²SCAN+rVV10_effective_screening_length_A": -0.044}, "the_top_electrode": {"electron_barrier_with_the_polarisation_pointing_away_less_towards_it_eV": {"r²SCAN+rVV10": -0.04, "PBEsol": -0.06, "LDA": -0.06, "RPBE": -0.06, "TASK": 0.0, "the_methods_agree_in_sign": "too close to tell", "PBEsol_on_a_finer_k-mesh": -0.06}, "r²SCAN+rVV10_effective_screening_length_A": -0.003}, "built-in_voltage_as_the_top's_electron_barrier_less_the_bottom's_interpolated_to_no_displacement_field_V": {"r²SCAN+rVV10": -0.52, "PBEsol": -0.46, "LDA": -0.45, "RPBE": -0.48, "TASK": -0.59, "the_methods_agree_in_sign": "yes"}, "mean_of_the_two_electron_barriers_upwards_less_downwards_eV": {"r²SCAN+rVV10": -0.26, "PBEsol": -0.24, "LDA": -0.23, "RPBE": -0.24, "TASK": -0.31, "the_methods_agree_in_sign": "yes"}, "energy_polarised_upwards_less_downwards_J_per_m2": {"r²SCAN+rVV10": 0.72, "PBEsol": 0.62, "LDA": 0.58, "RPBE": 0.67, "the_methods_agree_in_sign": "yes", "PBEsol_on_a_finer_k-mesh": 0.61}, "r²SCAN+rVV10_voltage_on_the_top_electrode_that_would_make_both_equally_stable_to_first_order_V": -0.62}, "what_the_change_does": {"about": "These are against the same capacitor with no change. The changed face was searched afresh, so they include any change in its reconstruction or registry, which can outweigh a small change's own effect.", "without_the_change": "It stays polar, with 107% of the bulk's polarisation across its middle.", "polarised_upwards": {"outcome": "It stays polar, with 94% of the bulk's polarisation across its middle.", "shift_of_the_top's_electron_barrier_eV": {"r²SCAN+rVV10": -0.84, "PBEsol": -0.73, "LDA": -0.72, "RPBE": -0.76, "TASK": -0.95, "the_methods_agree_in_sign": "yes"}}, "polarised_downwards": {"outcome": "It stays polar, with 114% of the bulk's polarisation across its middle.", "shift_of_the_top's_electron_barrier_eV": {"r²SCAN+rVV10": -0.4, "PBEsol": -0.35, "LDA": -0.35, "RPBE": -0.36, "TASK": -0.44, "the_methods_agree_in_sign": "yes"}}}, "polarised_upwards": {"outcome": "It stays polar, with 94% of the bulk's polarisation across its middle.", "between_the_outermost_cation_planes_A": 17.59, "barriers_at_the_bottom_and_top_eV": {"HSE06's edges on r²SCAN+rVV10's line-up": {"for_electrons": [1.88, 1.62], "for_holes": [3.9, 4.16]}, "r²SCAN+rVV10": {"for_electrons": [1.46, 1.2], "for_holes": [3.16, 3.42]}, "PBEsol": {"for_electrons": [1.21, 1.01], "for_holes": [2.84, 3.04]}, "LDA": {"for_electrons": [1.16, 0.96], "for_holes": [2.84, 3.04]}, "RPBE": {"for_electrons": [1.27, 1.06], "for_holes": [2.89, 3.11]}, "TASK": {"for_electrons": [1.76, 1.45], "for_holes": [3.59, 3.91]}, "PBEsol_on_a_finer_k-mesh": {"for_electrons": [1.23, 1.01], "for_holes": [2.82, 3.04]}}, "upward_field_in_the_film_MV_per_cm": {"r²SCAN+rVV10": -1.5, "PBEsol": -1.1, "LDA": -1.1, "RPBE": -1.2, "TASK": -1.8}, "r²SCAN+rVV10_in_the_middle": {"upward_polarisation_of_its_structure_at_no_field_uC_per_cm2": 51.5, "upward_displacement_field_uC_per_cm2": 50.8, "strain_across_the_film_percent": -0.1}, "r²SCAN+rVV10_cation_planes_from_the_bottom": {"height_A": [0.0, 2.5, 5.04, 7.57, 10.1, 12.62, 15.15, 17.59], "cations'_offset_above_their_layer's_anions_A": [null, 0.26, 0.27, 0.28, 0.28, 0.28, 0.28, null], "that_offset_in_the_bulk_A": [0.29, 0.29, 0.29, 0.29, 0.29, 0.29, 0.29, 0.29], "states_at_the_Fermi_level_per_eV_and_cation": [0.11, 0.007, 0.00039, 3.9e-05, 0.00013, 0.0016, 0.017, 0.3], "cations'_mean_Bader_charge_e": [2.43, 2.67, 2.67, 2.67, 2.67, 2.67, 2.66, 2.16]}, "r²SCAN+rVV10_interfaces": {"bottom": {"outermost_cations_to_the_electrode's_first_plane_A": 2.78, "that_plane's_buckling_A": 0.25, "outermost_non-metals'_heights_beyond_those_cations_A": {"O": [1.1, 1.18, 1.2, 1.35, 1.36, 1.47]}, "contacts_from_the_film_to_the_electrode": [{"pair": "O–W", "per_nm2": 18.9, "shortest_and_mean_A": [2.07, 2.18]}, {"pair": "Zr–W", "per_nm2": 13.9, "shortest_and_mean_A": [2.93, 3.4]}, {"pair": "Hf–W", "per_nm2": 15.1, "shortest_and_mean_A": [2.93, 3.51]}], "Bader_charge_of_the_electrode's_nearer_half_e_per_nm2": 3.13, "outermost_non-metals'_mean_Bader_charges_e": {"O": -1.26}, "search": "PET-MAD relaxed 192 structures, and DFT tried 4. In J/m² over the chosen one they had 0.00, 0.04, 0.20, 0.16 in r²SCAN+rVV10, roughly, and 0.00, 0.04, 0.13, 0.14 on PET-MAD."}, "top": {"outermost_cations_to_the_electrode's_first_plane_A": 2.67, "that_plane's_buckling_A": 0.45, "outermost_non-metals'_heights_beyond_those_cations_A": {"O": [0.31, 0.31, 0.6, 1.03, 1.1, 1.28]}, "contacts_from_the_film_to_the_electrode": [{"pair": "O–Nb", "per_nm2": 13.9, "shortest_and_mean_A": [2.08, 2.21]}, {"pair": "Zr–Nb", "per_nm2": 13.9, "shortest_and_mean_A": [2.9, 3.28]}, {"pair": "Hf–Nb", "per_nm2": 13.9, "shortest_and_mean_A": [2.92, 3.32]}], "the_film_is_reconstructed_here": "Its atoms under the outermost cations lie up to 0.7 Å from the bulk's sites.", "Bader_charge_of_the_electrode's_nearer_half_e_per_nm2": 2.09, "outermost_non-metals'_mean_Bader_charges_e": {"O": -1.35}, "search": "PET-MAD relaxed 192 structures, and DFT tried 4. In J/m² over the chosen one they had 0.09, 0.13, 0.00, 0.05 in r²SCAN+rVV10, roughly, and -0.01, -0.01, 0.00, 0.06 on PET-MAD."}}, "r²SCAN+rVV10_structure": {"formula": "O96Hf24Zr24Nb11W44", "cell_A": [[5.245, 0.0, 0.0], [0.005, 15.105, 0.0], [-0.437, 3.439, 31.939]], "only_these_atoms_are_printed": "those from 0.7 Å inside the outermost cations' planes to 3.7 Å outside", "atoms_x_y_z_A": "W 3.42 3.08 -2.91; W 0.65 4.57 -2.90; W 2.11 11.35 -2.88; W 3.89 0.50 -2.83; W 4.94 10.05 -2.82; W 0.98 1.78 -2.73; W 2.46 8.52 -2.73; W 1.53 14.25 -2.72; W 2.98 5.81 -2.70; W 0.02 7.13 -2.69; W 4.40 12.68 -2.66; O 1.37 9.97 -1.47; O 4.19 8.72 -1.36; O 3.36 14.22 -1.35; O 0.68 3.36 -1.20; O 3.29 4.25 -1.18; O 0.58 13.38 -1.10; Zr 2.41 2.61 -0.04; Hf 5.05 4.92 -0.04; Zr 2.44 12.67 -0.04; Hf 5.08 15.06 0.00; Zr 2.56 7.55 0.03; Hf 5.12 10.03 0.10; O 0.79 6.61 0.65; O 3.41 11.01 0.69; Hf 5.21 7.43 17.35; Zr 2.57 5.12 17.51; Hf 0.11 12.68 17.61; Zr 2.71 10.13 17.64; Hf 0.12 2.63 17.70; Zr 2.74 14.88 17.71; O 2.06 12.04 17.89; O 4.69 10.80 17.90; O 3.87 1.36 18.18; O 1.25 1.13 18.62; O 1.44 6.64 18.69; O 1.74 3.74 18.87; Nb 4.91 10.69 20.01; Nb 2.08 12.18 20.05; Nb 0.62 5.20 20.18; Nb 3.07 6.71 20.19; Nb 0.27 7.95 20.23; Nb 3.96 1.14 20.25; Nb 3.50 3.90 20.27; Nb 1.45 14.87 20.35; Nb 4.38 13.50 20.36; Nb 1.12 2.45 20.44; Nb 2.58 9.42 20.46"}}, "polarised_downwards": {"outcome": "It stays polar, with 114% of the bulk's polarisation across its middle.", "between_the_outermost_cation_planes_A": 17.58, "barriers_at_the_bottom_and_top_eV": {"HSE06's edges on r²SCAN+rVV10's line-up": {"for_electrons": [2.45, 1.59], "for_holes": [3.34, 4.2]}, "r²SCAN+rVV10": {"for_electrons": [2.03, 1.16], "for_holes": [2.6, 3.47]}, "PBEsol": {"for_electrons": [1.75, 0.95], "for_holes": [2.31, 3.11]}, "LDA": {"for_electrons": [1.68, 0.9], "for_holes": [2.33, 3.11]}, "RPBE": {"for_electrons": [1.81, 1.01], "for_holes": [2.36, 3.17]}, "TASK": {"for_electrons": [2.39, 1.45], "for_holes": [2.97, 3.92]}, "PBEsol_on_a_finer_k-mesh": {"for_electrons": [1.76, 0.95], "for_holes": [2.3, 3.11]}}, "upward_field_in_the_film_MV_per_cm": {"r²SCAN+rVV10": -4.9, "PBEsol": -4.6, "LDA": -4.4, "RPBE": -4.6, "TASK": -5.4}, "r²SCAN+rVV10_in_the_middle": {"upward_polarisation_of_its_structure_at_no_field_uC_per_cm2": -62.3, "upward_displacement_field_uC_per_cm2": -64.6, "strain_across_the_film_percent": -0.4}, "r²SCAN+rVV10_cation_planes_from_the_bottom": {"height_A": [0.0, 2.49, 4.99, 7.51, 10.03, 12.55, 15.08, 17.58], "cations'_offset_above_their_layer's_anions_A": [null, -0.33, -0.33, -0.33, -0.33, -0.32, -0.31, null], "that_offset_in_the_bulk_A": [-0.29, -0.29, -0.29, -0.29, -0.29, -0.29, -0.29, -0.29], "states_at_the_Fermi_level_per_eV_and_cation": [0.21, 0.008, 0.00061, 5.2e-05, 5.5e-05, 0.0006, 0.0074, 0.15], "cations'_mean_Bader_charge_e": [2.27, 2.66, 2.67, 2.67, 2.67, 2.67, 2.67, 2.37]}, "r²SCAN+rVV10_interfaces": {"bottom": {"outermost_cations_to_the_electrode's_first_plane_A": 2.54, "that_plane's_buckling_A": 0.34, "outermost_non-metals'_heights_beyond_those_cations_A": {"O": [0.28, 0.32, 0.42, 0.45, 0.5, 0.88]}, "contacts_from_the_film_to_the_electrode": [{"pair": "O–W", "per_nm2": 8.8, "shortest_and_mean_A": [2.03, 2.1]}, {"pair": "Zr–W", "per_nm2": 15.1, "shortest_and_mean_A": [2.8, 3.25]}, {"pair": "Hf–W", "per_nm2": 15.1, "shortest_and_mean_A": [2.83, 3.29]}], "Bader_charge_of_the_electrode's_nearer_half_e_per_nm2": -0.19, "outermost_non-metals'_mean_Bader_charges_e": {"O": -1.26}, "search": "PET-MAD relaxed 192 structures, and DFT tried 4. In J/m² over the chosen one they had 0.00, 0.08, 0.11, 0.12 in r²SCAN+rVV10, roughly, and 0.00, 0.07, 0.09, 0.11 on PET-MAD."}, "top": {"outermost_cations_to_the_electrode's_first_plane_A": 2.9, "that_plane's_buckling_A": 0.19, "outermost_non-metals'_heights_beyond_those_cations_A": {"O": [1.35, 1.35, 1.38, 1.45, 1.6, 1.64]}, "contacts_from_the_film_to_the_electrode": [{"pair": "O–Nb", "per_nm2": 22.7, "shortest_and_mean_A": [2.11, 2.23]}, {"pair": "Zr–Nb", "per_nm2": 15.1, "shortest_and_mean_A": [2.96, 3.6]}, {"pair": "Hf–Nb", "per_nm2": 12.6, "shortest_and_mean_A": [3.12, 3.44]}], "Bader_charge_of_the_electrode's_nearer_half_e_per_nm2": 4.91, "outermost_non-metals'_mean_Bader_charges_e": {"O": -1.35}, "search": "PET-MAD relaxed 192 structures, and DFT tried 4. In J/m² over the chosen one they had 0.00, 0.00, 0.03, 0.01 in r²SCAN+rVV10, roughly, and -0.01, 0.00, 0.02, 0.03 on PET-MAD."}}, "r²SCAN+rVV10_structure": {"formula": "O96Hf24Zr24W44Nb11", "cell_A": [[5.245, 0.0, 0.0], [0.005, 15.105, 0.0], [0.546, 6.789, 31.919]], "only_these_atoms_are_printed": "those from 0.7 Å inside the outermost cations' planes to 3.7 Å outside", "atoms_x_y_z_A": "W 5.02 6.93 -2.72; W 2.68 5.59 -2.70; W 1.62 11.08 -2.60; W 1.22 13.82 -2.57; W 0.83 1.46 -2.57; W 3.95 12.43 -2.56; W 3.75 0.09 -2.56; W 2.07 8.29 -2.48; W 4.55 9.73 -2.42; W 0.39 4.28 -2.39; W 3.15 2.79 -2.38; O 3.82 13.83 -0.88; O 1.19 13.88 -0.50; O 1.94 8.28 -0.45; O 4.52 9.41 -0.42; O 0.54 4.27 -0.32; O 3.16 3.01 -0.28; Zr 2.45 0.24 -0.08; Hf 5.17 12.45 0.00; Zr 2.58 10.15 0.00; Hf 5.11 2.38 0.01; Zr 2.53 4.94 0.02; Hf 0.02 7.58 0.04; O 1.85 9.06 16.91; O 4.46 8.43 16.92; O 4.60 13.48 16.93; O 1.96 14.18 16.93; Zr 2.76 2.50 17.47; Hf 0.28 0.04 17.58; Hf 0.17 5.12 17.58; Hf 0.15 10.06 17.59; Zr 2.88 12.52 17.61; Zr 2.74 7.42 17.63; O 0.99 6.76 18.93; O 1.54 1.31 18.93; O 3.72 5.51 18.96; O 4.39 11.30 19.03; O 1.04 4.03 19.17; O 3.84 2.64 19.21; Nb 2.58 14.98 20.36; Nb 4.97 1.26 20.44; Nb 3.68 9.61 20.46; Nb 0.21 13.69 20.47; Nb 1.88 5.51 20.47; Nb 4.29 6.92 20.48; Nb 1.36 8.29 20.49; Nb 0.77 10.99 20.51; Nb 2.13 2.68 20.53; Nb 3.13 12.28 20.54; Nb 4.61 4.09 20.54"}}, "run_times": ["r²SCAN+rVV10 relaxation of the film's bulk crystal in VASP (12 atoms): 974 s on 32 vCPUs (AMD EPYC).", "r²SCAN+rVV10, PBEsol, LDA, RPBE, TASK band edges of the film's bulk crystal in VASP (12 atoms): 110 s on 32 vCPUs (AMD EPYC).", "HSE06 band edges of the film's bulk crystal in VASP (12 atoms): 2,856 s on 32 vCPUs (AMD EPYC).", "r²SCAN+rVV10 Berry phases and PBEsol optical permittivity of the film's bulk crystal in VASP (12 atoms): 1,084 s on 32 vCPUs (AMD EPYC).", "r²SCAN+rVV10 relaxation of an electrode's bulk crystal in VASP (2 atoms): 181 s on 16 vCPUs (AMD EPYC).", "search for an interface's structure with the learned potential PET-MAD, 4 runs (127 atoms): 578 to 1,021 s each on 32 vCPUs (AMD EPYC, Intel Xeon).", "first relaxation of a capacitor with the learned potential PET-MAD, 18 runs (163 to 199 atoms): 18 to 95 s each on 8 vCPUs (AMD EPYC, Intel Xeon).", "r²SCAN+rVV10 relaxation of a capacitor in VASP, with steps from PET-MAD, 18 runs (163 to 199 atoms): 1,349 to 6,991 s each on 32 vCPUs (AMD EPYC, Intel Xeon).", "r²SCAN+rVV10 single point of a capacitor in VASP, with Bader charges by critic2, 3 runs (199 atoms): 1,605 to 2,313 s each on 32 vCPUs (AMD EPYC).", "PBEsol, LDA, RPBE single points of a capacitor in VASP, 3 runs (199 atoms): 1,621 to 2,621 s each on 32 vCPUs (AMD EPYC, Intel Xeon).", "PBEsol single point of a capacitor in VASP, 3 runs (199 atoms): 1,656 to 2,415 s each on 32 vCPUs (AMD EPYC, Intel Xeon).", "r²SCAN+rVV10 single point of a capacitor with spin in VASP, 3 runs (199 atoms): 2,469 to 6,844 s each on 32 vCPUs (AMD EPYC, Intel Xeon).", "TASK single point of a capacitor in VASP, 3 runs (199 atoms): 2,005 to 2,738 s each on 32 vCPUs (AMD EPYC, Intel Xeon).", "r²SCAN+rVV10 band edges and Berry phase of a crystal that repeats the film's middle in VASP, 3 runs (12 atoms): 81 to 114 s each on 32 vCPUs (AMD EPYC, Intel Xeon).", "tighter r²SCAN+rVV10 single point of a capacitor with spin in VASP (199 atoms): 4,264 s on 32 vCPUs (AMD EPYC)."]}